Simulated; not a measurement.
{"formula": "V3Fe5", "space_group": "Cmmm", "property": "magnetic ground state among collinear orders", "method": {"name": "r²SCAN", "program": "dft", "known_error": "On metals of V to Ni other than oxides and halides in our tests, it told rightly whether a magnet has a net moment or is an antiferromagnet in 82 of 96, made strong magnets' net moments 14% too large on average, and gave moments to 13 of 22 that have no magnetic order. Its competing phases and elements may have used any of our builds. Put on one zero, their energies agreed within 0.13 meV per atom in nine of ten, but about one magnetic run in fifty ended in another state."}, "notes": ["The moments are spins alone, and a site's is that within a sphere whose radius is about 0.4 of its atom's shortest bond.", "A label such as V1 counts that element's sites, in the structure's order.", "The polarisation is averaged over about 0.1 eV.", "Moments that are too large can reverse the polarisation's sign, as they do in iron.", "r²SCAN puts the magnetic metals Cr, Fe and Co too low in energy beside many of their compounds, so one that has been made can seem unstable, most of all where that element is among its competing phases.", "In our tests r²SCAN made most magnetic metals' net moments too large, a few by over half. A weak moment can be several times too large, and even a large one may not be real."], "caution": "Some of these results are doubtful; see the notes after them.", "values": {"magnetic_order": "ferrimagnetic", "kind_of_order_is_decided_in_this_method": true, "net_moment_μB_per_formula_unit": 7.0, "magnetisation_T": 0.83, "site_moments_μB": {"V1": -1.29, "V2": -1.43, "Fe1": 2.79, "Fe2": 2.42, "Fe3": 2.47}, "spin_polarisation_at_fermi_level_percent": 13, "list_of_orders": [{"order": "the ground state's order (spins opposed in all of the Fe3–V2 pairs at 2.50 Å, all of the Fe3–V1 pairs at 2.51 Å, none of the Fe1–Fe2 pairs at 2.52 Å and none of the Fe2–Fe2 pairs at 2.91 Å)", "energy_meV_per_magnetic_atom": 0}, {"order": "spins opposed in all of the Fe3–V2 pairs at 2.50 Å, half of the Fe3–V1 pairs at 2.51 Å, none of the Fe1–Fe2 pairs at 2.52 Å and none of the Fe2–Fe2 pairs at 2.91 Å (0.8 μB on V)", "energy_meV_per_magnetic_atom": 128}, {"order": "spins opposed in half of the Fe3–V1 pairs at 2.51 Å, none of the Fe1–Fe2 pairs at 2.52 Å and none of the Fe2–Fe2 pairs at 2.91 Å (1.0 μB on only 1/3 of the V)", "energy_meV_per_magnetic_atom": 135}]}, "structure": {"cell": {"a": 5.816, "b": 8.226, "c": 4.12}, "sites": [["V", "2a", 0, 0, 0], ["V", "4j", 0, 0.2549, 0.5], ["Fe", "2b", 0.5, 0, 0], ["Fe", "4e", 0.25, 0.25, 0], ["Fe", "4h", 0.2469, 0, 0.5]], "relaxed_in": "r²SCAN", "starting_structure": "a calculated one from the Alexandria database"}, "ground_state": {"method": "r²SCAN", "program": "dft", "energy_above_hull_meV_per_atom": 47}, "notes_on_the_results": {"notes": ["By their coarse meshes of k-points, the list's energies can be several meV off.", "Spins are opposed in all of the Fe3–V2 pairs at 2.50 Å and in all of the Fe3–V1 pairs at 2.51 Å.", "This is the lowest state found from 53 collinear starts. The list's distances and energies, per V or Fe atom, are from rougher runs with fewer k-points, on the structure relaxed from parallel spins. Some spins of a parallel start turned over by themselves, so there is no relaxed parallel state to compare with. The list leaves out further states, from +166 up."]}}